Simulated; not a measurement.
{"material": "amorphous SiO₂/largely crystalline HfO₂ with an oxide layer of 75% Lu and 25% La", "family": "dipole layers between amorphous silica and largely crystalline hafnia", "design": {"dopant": "La", "codopant": "Lu", "share": 75}, "added_cations_1e14_per_cm2": {"La": 1.81, "Lu": 5.44}, "method": "Learned potentials made this structure. NEP89 quenched the two films, and PET-MAD relaxed them, and then, with every mass set to 25 u, melted the middle of the stack at 5000 K, held it at 3200 K for 4.5 ps, cooled it to 1400 K in 9 ps and then to 100 K, and relaxed it. r²SCAN at 500 eV (PAW, Γ point, dipole correction) then relaxed it for up to 12 steps, towards 0.12 eV/Å. Atoms tagged 0 stayed where the potentials put them, and those tagged 2 moved as one body. The undoped stacks' and crystalline oxides' values were calculated beforehand in the DFT code, with the same PAW files. A threshold shift is the vacuum step of a blank, which is the same stack with a layer of HfO₂, less this stack's.", "check_against_measurements": "This method missed its check: for six elements, differences between mean shifts were 0.32 V off, where 0.25 was allowed and predicting no change gives 0.44. That supports a large change's direction, and not its size. The other quantities are unchecked. No measured shift was compared for Lu.", "limits": "There is no silicon channel, gate metal or fixed charge, and the layer was put at the interface by hand. The potentials have no explicit long-range electrostatics. PET-MAD's energies favour large dipoles more than r²SCAN's do, so it probably exaggerates differences between layers. The slab's free faces can set its gap. The melt's height is fixed by an assumed volume for each oxide, which the added thickness mostly repeats.", "note": "This is one small glass. Its step scatters from glass to glass by 0.6 to 1.2 V, depending on the layer, so only the mean of many is a prediction. A state's shares are as the DFT code divides it among the atoms, and another division would give other shares.", "zero_of_the_shifts": "The blank only adds HfO₂ to HfO₂, which should shift nothing, yet its vacuum step lies 0.26 ± 0.05 V from that of the stack with no layer, for an unknown cause. So the zero of these shifts is unsure by about that much, and those from the blank were mostly more negative than the measured ones.", "threshold_shift_of_all_cells_V": {"mean": -0.294, "standard_error": 0.073, "cells": 128, "mean_from_the_stack_with_no_layer": -0.029}, "r2SCAN": {"vacuum_step_hafnia_less_silica_eV": -1.689, "slab_gap_eV": 4.025, "highest_filled_state_shares": {"Si": 0.04, "O": 0.89, "Hf": 0.0, "Lu": 0.07, "La": 0.0}, "lowest_empty_state_shares": {"Si": 0.01, "O": 0.49, "Hf": 0.41, "Lu": 0.01, "La": 0.08}, "threshold_shift_V": 0.297, "largest_force_left_eV_per_angstrom": 0.111, "dopants": {"La": {"effective_coordination_number": 6.42, "oxygen_bond_angstrom": 2.485, "share_of_its_oxygens_on_Si": 0.2, "share_of_its_oxygens_on_Hf": 0.73}, "Lu": {"effective_coordination_number": 4.86, "oxygen_bond_angstrom": 2.186, "share_of_its_oxygens_on_Si": 0.45, "share_of_its_oxygens_on_Hf": 0.55}}, "Si_O_Si_bridges": 42, "oxygens_on_one_Si": 13, "O_O_bonds": 0}, "structure_from_the_learned_potentials": {"cell_angstrom": [10.5, 10.5, 29.0], "elements": "Si O O O O O O O O O Si Si O Si O O O O O Si O O Si Si Si O O Si O O O O O Si Si Si Si O O O Si O Si O O Si O Si O O O O O O O Si Si O O Si O Si Si O O Si O O O O O Si Hf Hf O Hf Hf O O O Hf O Hf O O O O O O O O O O O Hf Hf O O O O O O O O O O O Hf O O O Hf O Hf Hf O Hf O O Hf O Hf Hf O O Hf O O Hf O O Hf Hf O Hf O O O Hf O Hf O O Hf O Lu Lu O O O Lu O Lu O Lu O O O La O O Lu O La", "tags": "01001000000011111010000110011010001111010101011010101011001001100001111011121212221222222221112211222112122112121211121212221112211121211112122111111111111111111111", "positions_angstrom": [[1.001, 0.464, 6.189], [0.666, 9.241, 10.035], [0.733, 9.462, 5.562], [10.414, 1.648, 5.847], [2.628, 9.284, 11.915], [9.079, 9.995, 8.526], [3.467, 5.588, 7.401], [7.79, 6.24, 5.201], [2.524, 7.428, 5.576], [0.857, 7.606, 7.514], [3.625, 1.691, 6.652], [9.263, 5.832, 5.783], [7.742, 2.41, 10.194], [4.21, 9.703, 11.866], [4.227, 2.692, 14.23], [3.858, 6.875, 19.961], [6.917, 6.518, 11.576], [1.061, 4.887, 7.75], [6.315, 2.231, 12.651], [0.24, 6.236, 8.143], [2.949, 3.075, 7.139], [9.174, 3.035, 7.88], [0.988, 7.881, 5.911], [8.003, 5.398, 11.185], [3.679, 3.03, 10.57], [4.939, 6.402, 5.252], [7.831, 2.153, 5.822], [7.736, 2.527, 11.835], [0.287, 6.332, 9.711], [4.55, 7.909, 7.333], [4.874, 2.246, 9.764], [6.599, 3.22, 7.88], [0.977, 0.293, 7.794], [2.572, 4.368, 8.013], [7.232, 5.686, 18.894], [0.056, 0.02, 9.133], [0.381, 5.922, 11.245], [7.355, 8.932, 10.381], [10.41, 6.859, 5.191], [5.212, 8.414, 11.972], [3.802, 6.824, 6.368], [8.945, 1.732, 12.524], [9.294, 2.764, 6.257], [8.031, 4.865, 9.639], [5.089, 1.95, 5.985], [6.25, 7.824, 10.899], [2.962, 4.107, 9.555], [7.906, 3.385, 8.857], [4.429, 3.889, 11.753], [3.947, 0.714, 7.886], [2.643, 2.029, 11.223], [9.305, 6.053, 7.408], [0.006, 1.255, 10.122], [6.349, 5.993, 7.362], [0.788, 4.464, 11.648], [5.17, 3.395, 13.1], [7.565, 9.588, 8.856], [6.233, 4.165, 5.426], [1.034, 7.269, 11.947], [6.339, 5.727, 5.756], [6.504, 0.295, 8.631], [4.985, 0.748, 9.148], [1.101, 8.902, 11.54], [2.498, 0.951, 5.741], [7.126, 8.416, 7.837], [6.422, 2.822, 6.293], [9.533, 4.225, 5.531], [9.324, 6.217, 11.746], [5.501, 7.226, 9.609], [7.977, 4.114, 12.139], [4.546, 10.277, 10.382], [5.906, 7.376, 8.068], [3.333, 0.118, 18.309], [0.048, 10.477, 17.985], [0.146, 3.858, 19.937], [8.801, 7.056, 23.38], [1.758, 6.602, 15.943], [1.798, 8.31, 21.796], [3.646, 9.637, 20.127], [1.801, 0.335, 21.991], [3.55, 9.722, 22.28], [5.3, 8.31, 21.798], [7.727, 2.363, 16.864], [0.053, 5.906, 23.804], [3.55, 3.099, 23.751], [8.8, 5.583, 21.994], [0.05, 8.346, 23.753], [5.299, 3.06, 21.795], [7.046, 3.098, 23.75], [7.05, 8.348, 23.756], [3.552, 0.659, 23.804], [10.288, 9.253, 19.808], [1.792, 9.357, 17.698], [8.77, 3.776, 15.863], [3.55, 4.471, 22.28], [0.05, 9.721, 22.282], [3.242, 7.916, 14.972], [4.729, 9.042, 17.961], [0.051, 3.098, 23.749], [7.049, 0.659, 23.809], [1.801, 3.061, 21.795], [6.992, 6.877, 20.057], [1.547, 0.988, 19.092], [3.551, 5.908, 23.807], [3.986, 1.985, 18.894], [8.799, 8.31, 21.798], [5.302, 0.335, 21.99], [8.443, 8.406, 19.482], [1.111, 1.724, 13.948], [5.299, 5.585, 21.991], [0.63, 7.914, 14.975], [7.05, 9.721, 22.284], [7.547, 1.075, 15.412], [1.802, 7.055, 23.378], [5.196, 8.189, 19.792], [6.993, 9.53, 20.102], [8.722, 3.072, 19.707], [8.799, 0.334, 21.995], [8.534, 4.663, 18.422], [5.301, 1.806, 23.378], [6.946, 2.267, 18.82], [8.8, 1.806, 23.38], [5.3, 7.056, 23.38], [7.049, 5.909, 23.804], [1.396, 4.743, 15.372], [2.002, 2.922, 19.475], [7.124, 4.334, 20.268], [0.051, 0.658, 23.805], [1.801, 1.808, 23.378], [9.461, 1.906, 18.179], [5.808, 5.067, 18.392], [4.614, 7.801, 16.347], [7.049, 4.472, 22.28], [0.167, 0.351, 16.036], [0.051, 4.472, 22.279], [3.484, 4.172, 20.134], [8.574, 9.153, 14.499], [3.533, 0.715, 16.194], [7.75, 8.194, 16.082], [1.803, 5.586, 21.988], [7.063, 4.981, 15.296], [3.546, 8.349, 23.75], [8.799, 3.06, 21.796], [5.305, 3.444, 19.514], [5.945, 4.65, 13.752], [2.344, 2.77, 15.357], [9.665, 7.645, 13.567], [6.046, 9.216, 15.695], [8.446, 6.546, 14.967], [0.178, 9.556, 12.722], [10.422, 4.417, 17.176], [8.766, 9.346, 17.619], [9.389, 0.605, 14.312], [6.205, 3.406, 16.259], [0.684, 2.327, 11.81], [0.558, 6.375, 17.552], [6.136, 6.604, 16.014], [3.231, 6.704, 17.299], [1.874, 7.462, 19.357], [1.699, 3.261, 17.534], [7.857, 7.006, 17.92], [5.374, 0.748, 14.927], [4.363, 10.484, 13.262], [1.996, 9.883, 14.63]]}, "structure_after_r2SCAN": {"cell_angstrom": [10.5, 10.5, 29.0], "elements": "Si O O O O O O O O O Si Si O Si O O O O O Si O O Si Si Si O O Si O O O O O Si Si Si Si O O O Si O Si O O Si O Si O O O O O O O Si Si O O Si O Si Si O O Si O O O O O Si Hf Hf O Hf Hf O O O Hf O Hf O O O O O O O O O O O Hf Hf O O O O O O O O O O O Hf O O O Hf O Hf Hf O Hf O O Hf O Hf Hf O O Hf O O Hf O O Hf Hf O Hf O O O Hf O Hf O O Hf O Lu Lu O O O Lu O Lu O Lu O O O La O O Lu O La", "tags": "01001000000011111010000110011010001111010101011010101011001001100001111011121212221222222221112211222112122112121211121212221112211121211112122111111111111111111111", "positions_angstrom": [[1.001, 0.464, 6.189], [0.686, 9.226, 9.972], [0.733, 9.462, 5.562], [10.414, 1.648, 5.847], [2.662, 9.266, 11.834], [9.079, 9.995, 8.526], [3.467, 5.588, 7.401], [7.79, 6.24, 5.201], [2.524, 7.428, 5.576], [0.857, 7.606, 7.514], [3.625, 1.691, 6.652], [9.263, 5.832, 5.783], [7.723, 2.411, 10.174], [4.237, 9.683, 11.806], [4.244, 2.746, 14.116], [3.935, 6.864, 19.724], [6.982, 6.53, 11.571], [1.061, 4.887, 7.75], [6.333, 2.259, 12.62], [0.24, 6.236, 8.143], [2.949, 3.075, 7.139], [9.174, 3.035, 7.88], [0.988, 7.881, 5.911], [8.04, 5.393, 11.171], [3.707, 3.034, 10.527], [4.939, 6.402, 5.252], [7.831, 2.153, 5.822], [7.752, 2.541, 11.801], [0.288, 6.346, 9.7], [4.55, 7.909, 7.333], [4.898, 2.25, 9.729], [6.599, 3.22, 7.88], [0.977, 0.293, 7.794], [2.572, 4.368, 8.013], [7.295, 5.702, 18.666], [0.054, 0.011, 9.111], [0.438, 5.92, 11.217], [7.369, 8.936, 10.378], [10.41, 6.859, 5.191], [5.229, 8.396, 11.954], [3.802, 6.824, 6.368], [8.978, 1.746, 12.433], [9.294, 2.764, 6.257], [8.054, 4.864, 9.63], [5.089, 1.95, 5.985], [6.28, 7.815, 10.893], [2.958, 4.108, 9.545], [7.906, 3.385, 8.857], [4.473, 3.934, 11.661], [3.947, 0.714, 7.886], [2.691, 2.02, 11.19], [9.305, 6.053, 7.408], [0.01, 1.254, 10.081], [6.349, 5.993, 7.362], [0.886, 4.485, 11.634], [5.197, 3.456, 13.015], [7.565, 9.588, 8.856], [6.233, 4.165, 5.426], [1.07, 7.281, 11.897], [6.339, 5.727, 5.756], [6.504, 0.295, 8.631], [4.996, 0.752, 9.127], [1.136, 8.907, 11.468], [2.498, 0.951, 5.741], [7.126, 8.416, 7.837], [6.422, 2.822, 6.293], [9.533, 4.225, 5.531], [9.379, 6.174, 11.716], [5.528, 7.205, 9.611], [8.015, 4.117, 12.136], [4.578, 10.257, 10.338], [5.906, 7.376, 8.068], [3.4, 0.114, 18.076], [0.116, 10.481, 17.778], [0.218, 3.884, 19.678], [8.867, 7.056, 23.11], [1.839, 6.601, 15.728], [1.864, 8.31, 21.526], [3.724, 9.623, 19.876], [1.867, 0.335, 21.72], [3.616, 9.722, 22.01], [5.366, 8.31, 21.528], [7.83, 2.335, 16.641], [0.119, 5.906, 23.534], [3.616, 3.099, 23.481], [8.866, 5.583, 21.724], [0.116, 8.346, 23.482], [5.365, 3.06, 21.524], [7.112, 3.098, 23.48], [7.116, 8.348, 23.485], [3.618, 0.659, 23.534], [10.362, 9.268, 19.593], [1.859, 9.362, 17.45], [8.851, 3.76, 15.649], [3.616, 4.471, 22.009], [0.116, 9.721, 22.012], [3.292, 7.872, 14.702], [4.779, 9.032, 17.716], [0.117, 3.098, 23.479], [7.115, 0.659, 23.539], [1.867, 3.061, 21.524], [7.073, 6.872, 19.848], [1.624, 0.99, 18.856], [3.617, 5.908, 23.537], [4.055, 1.985, 18.652], [8.865, 8.31, 21.528], [5.368, 0.335, 21.72], [8.512, 8.411, 19.256], [1.142, 1.721, 13.795], [5.365, 5.585, 21.721], [0.674, 7.944, 14.87], [7.116, 9.721, 22.014], [7.63, 1.038, 15.222], [1.868, 7.055, 23.108], [5.266, 8.17, 19.527], [7.06, 9.532, 19.846], [8.792, 3.096, 19.456], [8.865, 0.334, 21.725], [8.605, 4.705, 18.183], [5.367, 1.806, 23.108], [7.026, 2.278, 18.586], [8.866, 1.806, 23.109], [5.366, 7.056, 23.11], [7.115, 5.909, 23.534], [1.425, 4.758, 15.159], [2.08, 2.916, 19.241], [7.182, 4.35, 20.003], [0.117, 0.658, 23.535], [1.867, 1.808, 23.108], [9.543, 1.908, 17.969], [5.877, 5.093, 18.131], [4.672, 7.829, 16.064], [7.115, 4.472, 22.009], [0.236, 0.367, 15.851], [0.117, 4.472, 22.009], [3.558, 4.179, 19.87], [8.583, 9.131, 14.3], [3.592, 0.732, 16.009], [7.78, 8.22, 15.896], [1.869, 5.586, 21.718], [7.134, 4.986, 15.154], [3.612, 8.349, 23.48], [8.865, 3.06, 21.526], [5.373, 3.453, 19.236], [5.953, 4.728, 13.644], [2.361, 2.782, 15.189], [9.722, 7.625, 13.464], [6.082, 9.26, 15.481], [8.54, 6.527, 14.865], [0.215, 9.585, 12.63], [10.484, 4.436, 16.961], [8.831, 9.356, 17.402], [9.464, 0.554, 14.132], [6.288, 3.362, 16.053], [0.717, 2.346, 11.733], [0.66, 6.369, 17.36], [6.196, 6.634, 15.803], [3.324, 6.718, 17.056], [1.952, 7.476, 19.11], [1.755, 3.27, 17.316], [7.902, 7.031, 17.706], [5.451, 0.82, 14.764], [4.378, 10.514, 13.167], [2.068, 9.889, 14.493]]}, "run_times": ["melt and quench of 2 cells with the learned potential PET-MAD, 64 runs (164 atoms): 2,063 to 4,478 s each on 4 vCPUs (AMD EPYC, Intel Xeon).", "r²SCAN relaxation, 128 runs (164 atoms): 134 to 1,118 s each on 16 vCPUs (AMD EPYC, Intel Xeon).", "HSE06 single point, 4 runs (164 atoms): 460 to 933 s each on 16 vCPUs (AMD EPYC, Intel Xeon)."]}